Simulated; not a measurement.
{"material": "amorphous SiO₂/largely crystalline HfO₂ with an oxide layer of 75% W and 25% Lu", "family": "dipole layers between amorphous silica and largely crystalline hafnia", "design": {"dopant": "Lu", "codopant": "W", "share": 75}, "added_cations_1e14_per_cm2": {"Lu": 1.81, "W": 5.44}, "method": "Learned potentials made this structure. NEP89 quenched the two films, and PET-MAD relaxed them, and then, with every mass set to 25 u, melted the middle of the stack at 5000 K, held it at 3200 K for 4.5 ps, cooled it to 1400 K in 9 ps and then to 100 K, and relaxed it. r²SCAN at 500 eV (PAW, Γ point, dipole correction) then relaxed it for up to 12 steps, towards 0.12 eV/Å. Atoms tagged 0 stayed where the potentials put them, and those tagged 2 moved as one body. The undoped stacks' and crystalline oxides' values were calculated beforehand in the DFT code, with the same PAW files. A threshold shift is the vacuum step of a blank, which is the same stack with a layer of HfO₂, less this stack's.", "check_against_measurements": "This method missed its check: for six elements, differences between mean shifts were 0.32 V off, where 0.25 was allowed and predicting no change gives 0.44. That supports a large change's direction, and not its size. The other quantities are unchecked. No measured shift was compared for Lu. No measured shift was compared for W.", "limits": "There is no silicon channel, gate metal or fixed charge, and the layer was put at the interface by hand. The potentials have no explicit long-range electrostatics. PET-MAD's energies favour large dipoles more than r²SCAN's do, so it probably exaggerates differences between layers. The slab's free faces can set its gap. The melt's height is fixed by an assumed volume for each oxide, which the added thickness mostly repeats.", "note": "This is one small glass. Its step scatters from glass to glass by 0.6 to 1.2 V, depending on the layer, so only the mean of many is a prediction. A state's shares are as the DFT code divides it among the atoms, and another division would give other shares.", "zero_of_the_shifts": "The blank only adds HfO₂ to HfO₂, which should shift nothing, yet its vacuum step lies 0.26 ± 0.05 V from that of the stack with no layer, for an unknown cause. So the zero of these shifts is unsure by about that much, and those from the blank were mostly more negative than the measured ones. This layer's mean shift is negative from the blank and positive from the stack with no layer, so the calculation doesn't show which way it moves a threshold.", "threshold_shift_of_all_cells_V": {"mean": -0.038, "standard_error": 0.074, "cells": 126, "mean_from_the_stack_with_no_layer": 0.243}, "r2SCAN": {"vacuum_step_hafnia_less_silica_eV": -0.247, "slab_gap_eV": 2.761, "highest_filled_state_shares": {"Si": 0.0, "O": 0.95, "Hf": 0.04, "Lu": 0.01, "W": 0.0}, "lowest_empty_state_shares": {"Si": 0.03, "O": 0.38, "Hf": 0.01, "Lu": 0.0, "W": 0.59}, "threshold_shift_V": -0.149, "largest_force_left_eV_per_angstrom": 0.08, "dopants": {"Lu": {"effective_coordination_number": 5.65, "oxygen_bond_angstrom": 2.21, "share_of_its_oxygens_on_Si": 0.0, "share_of_its_oxygens_on_Hf": 1.0}, "W": {"effective_coordination_number": 4.62, "oxygen_bond_angstrom": 1.844, "share_of_its_oxygens_on_Si": 0.29, "share_of_its_oxygens_on_Hf": 0.54}}, "Si_O_Si_bridges": 42, "oxygens_on_one_Si": 12, "O_O_bonds": 0}, "structure_from_the_learned_potentials": {"cell_angstrom": [10.5, 10.5, 31.0], "elements": "Si O O Si Si Si Si O O Si Si O Si O O O O O O Si O O Si O O O O Si O Si O Si O O O O O O Si O O O Si O Si O Si Si O Si O Si Si O O Si O O O O O O O Si O Si O O O O O O O O O O Hf O O O O O O Hf Hf O Hf Hf Hf Hf O Hf O O Hf Hf Hf O O O O O O Hf Hf O O O O O O O Hf O O Hf O O O O O Hf O Hf O O O O O O O Hf O Hf O Hf Hf O O O Hf O Hf Hf O O O O Lu O O W O O O O W O Lu O O O O O O W O O W O O W W", "tags": "11100111110010101000110110011010100010101011100001110010100110110111010111121121121111111211121121112122112111212211122121112212122112112111221111111111111111111111111111111", "positions_angstrom": [[10.452, 3.172, 12.56], [4.415, 5.149, 10.084], [4.411, 9.848, 9.758], [3.596, 3.694, 6.475], [5.059, 10.08, 8.295], [7.903, 4.416, 11.997], [3.378, 6.085, 10.896], [10.39, 9.777, 12.107], [2.527, 7.779, 15.836], [3.624, 9.142, 10.998], [6.963, 6.134, 8.062], [6.933, 4.547, 8.353], [9.217, 9.904, 10.988], [4.485, 0.013, 5.084], [5.439, 1.485, 11.904], [4.47, 0.942, 7.598], [0.771, 4.042, 13.641], [0.477, 1.61, 7.742], [4.698, 9.013, 7.147], [1.615, 8.083, 6.933], [2.86, 1.298, 12.806], [10.246, 5.793, 9.212], [4.222, 6.594, 6.428], [0.437, 1.614, 12.533], [7.821, 3.56, 10.641], [10.227, 4.294, 7.084], [6.672, 10.283, 8.461], [5.747, 8.143, 13.008], [1.713, 9.944, 14.033], [5.058, 1.201, 6.081], [7.883, 0.152, 11.657], [3.952, 9.093, 5.683], [9.861, 0.003, 9.585], [4.401, 7.62, 5.147], [2.312, 8.982, 5.724], [0.42, 6.954, 6.861], [3.813, 5.88, 12.456], [8.428, 6.353, 7.359], [4.353, 3.598, 9.57], [5.656, 6.439, 7.17], [3.418, 7.626, 10.48], [4.059, 3.789, 8.022], [1.247, 0.133, 12.467], [3.445, 2.816, 10.696], [7.165, 3.231, 9.233], [4.502, 2.638, 5.631], [7.608, 0.792, 7.562], [0.862, 3.185, 7.559], [8.03, 2.126, 8.434], [7.729, 7.182, 10.834], [8.735, 1.582, 18.727], [0.723, 4.79, 10.042], [9.959, 5.845, 7.6], [2.048, 3.235, 6.458], [8.776, 8.371, 10.678], [10.395, 0.1, 7.995], [6.99, 6.959, 9.417], [1.39, 3.783, 8.985], [3.802, 5.15, 5.826], [2.254, 9.934, 11.323], [6.748, 9.225, 13.687], [8.996, 0.065, 7.133], [6.214, 4.507, 15.335], [4.0, 2.227, 12.102], [0.916, 9.347, 7.734], [1.64, 9.115, 15.563], [5.688, 2.704, 9.583], [6.442, 7.534, 11.719], [6.688, 1.162, 6.246], [1.851, 5.646, 10.778], [2.917, 7.122, 7.342], [0.047, 3.808, 11.087], [3.364, 7.799, 22.284], [4.417, 1.578, 19.064], [4.909, 7.529, 19.57], [6.812, 0.39, 25.916], [0.391, 4.011, 15.56], [7.915, 8.289, 16.743], [8.742, 6.166, 24.276], [5.366, 6.658, 17.067], [0.115, 8.598, 15.95], [10.006, 4.126, 23.534], [7.114, 3.444, 17.925], [3.185, 6.184, 16.881], [3.011, 7.534, 20.355], [7.597, 7.493, 19.627], [10.182, 0.439, 19.943], [8.031, 3.182, 19.902], [0.259, 2.536, 22.542], [5.34, 5.966, 24.785], [9.163, 7.534, 22.086], [5.641, 2.383, 22.921], [9.519, 2.197, 21.012], [3.653, 9.558, 24.744], [6.756, 10.307, 21.165], [10.45, 6.057, 22.918], [7.679, 7.744, 23.569], [6.676, 1.937, 21.072], [6.228, 10.115, 19.132], [4.649, 4.489, 17.84], [6.725, 4.968, 25.759], [9.621, 9.43, 18.79], [0.445, 7.667, 24.04], [5.572, 10.009, 24.725], [3.012, 0.64, 20.342], [6.52, 8.502, 22.008], [7.486, 2.833, 23.826], [6.378, 6.135, 23.075], [1.624, 4.904, 16.837], [4.06, 0.188, 21.982], [2.064, 2.629, 23.66], [4.066, 2.797, 21.556], [2.817, 0.701, 23.488], [6.138, 8.037, 24.896], [1.205, 4.043, 21.404], [6.315, 8.126, 18.189], [1.396, 0.972, 19.058], [6.458, 0.422, 23.108], [4.698, 4.253, 23.762], [2.41, 6.401, 18.75], [3.586, 6.698, 25.287], [2.969, 4.245, 22.684], [6.958, 1.119, 16.847], [9.62, 7.918, 20.052], [8.621, 9.424, 24.187], [9.965, 0.958, 23.631], [8.884, 3.324, 15.663], [8.977, 2.553, 25.865], [8.669, 10.12, 21.274], [1.913, 5.792, 23.253], [4.533, 1.444, 24.312], [0.936, 4.945, 19.558], [2.481, 3.605, 19.168], [8.254, 1.082, 24.746], [5.102, 9.534, 16.989], [10.26, 9.458, 22.961], [8.379, 4.209, 24.961], [6.393, 4.485, 20.254], [1.505, 1.043, 21.694], [4.216, 1.618, 16.596], [2.536, 7.825, 24.043], [1.531, 9.756, 23.792], [3.14, 1.016, 14.834], [4.436, 3.826, 19.801], [9.802, 6.011, 15.573], [2.273, 10.379, 16.35], [5.05, 0.608, 14.256], [9.533, 0.602, 16.019], [6.078, 6.513, 21.037], [6.466, 4.673, 12.738], [8.43, 5.894, 11.537], [5.428, 0.654, 17.604], [4.484, 9.01, 12.4], [0.439, 9.232, 21.023], [8.887, 3.536, 12.924], [3.856, 5.378, 20.979], [4.891, 5.107, 13.737], [7.558, 1.498, 14.06], [2.177, 2.218, 17.557], [3.78, 5.194, 15.142], [9.485, 4.518, 19.616], [0.719, 6.586, 20.787], [0.073, 2.745, 17.315], [5.474, 6.926, 14.036], [1.924, 2.488, 15.42], [9.456, 7.347, 16.687], [2.978, 9.346, 19.669], [7.83, 5.898, 17.279], [6.375, 4.909, 17.036], [10.178, 6.848, 18.26], [4.246, 3.395, 13.231], [8.891, 1.941, 16.829], [6.565, 0.523, 13.107]]}, "structure_after_r2SCAN": {"cell_angstrom": [10.5, 10.5, 31.0], "elements": "Si O O Si Si Si Si O O Si Si O Si O O O O O O Si O O Si O O O O Si O Si O Si O O O O O O Si O O O Si O Si O Si Si O Si O Si Si O O Si O O O O O O O Si O Si O O O O O O O O O O Hf O O O O O O Hf Hf O Hf Hf Hf Hf O Hf O O Hf Hf Hf O O O O O O Hf Hf O O O O O O O Hf O O Hf O O O O O Hf O Hf O O O O O O O Hf O Hf O Hf Hf O O O Hf O Hf Hf O O O O Lu O O W O O O O W O Lu O O O O O O W O O W O O W W", "tags": "11100111110010101000110110011010100010101011100001110010100110110111010111121121121111111211121121112122112111212211122121112212122112112111221111111111111111111111111111111", "positions_angstrom": [[10.577, 3.338, 12.626], [4.52, 5.281, 10.015], [4.434, 9.89, 9.758], [3.596, 3.694, 6.475], [5.059, 10.08, 8.295], [8.02, 4.51, 11.969], [3.478, 6.151, 10.905], [10.494, 9.961, 12.119], [2.824, 7.982, 15.724], [3.694, 9.26, 11.054], [6.963, 6.134, 8.062], [6.933, 4.547, 8.353], [9.305, 9.998, 11.013], [4.485, 0.013, 5.084], [5.599, 1.665, 11.94], [4.47, 0.942, 7.598], [0.906, 4.254, 13.656], [0.477, 1.61, 7.742], [4.698, 9.013, 7.147], [1.615, 8.083, 6.933], [3.022, 1.472, 12.859], [10.285, 5.821, 9.203], [4.222, 6.594, 6.428], [0.582, 1.789, 12.626], [7.886, 3.611, 10.638], [10.227, 4.294, 7.084], [6.672, 10.283, 8.461], [5.874, 8.326, 12.983], [1.869, 10.157, 14.024], [5.058, 1.201, 6.081], [7.978, 0.256, 11.657], [3.952, 9.093, 5.683], [9.909, 0.058, 9.584], [4.401, 7.62, 5.147], [2.312, 8.982, 5.724], [0.42, 6.954, 6.861], [3.908, 5.866, 12.461], [8.428, 6.353, 7.359], [4.421, 3.7, 9.569], [5.656, 6.439, 7.17], [3.489, 7.718, 10.624], [4.059, 3.789, 8.022], [1.363, 0.302, 12.512], [3.56, 3.027, 10.798], [7.2, 3.245, 9.247], [4.502, 2.638, 5.631], [7.608, 0.792, 7.562], [0.862, 3.185, 7.559], [8.03, 2.126, 8.434], [7.809, 7.282, 10.801], [9.129, 2.135, 18.82], [0.799, 4.849, 10.025], [9.959, 5.845, 7.6], [2.048, 3.235, 6.458], [8.883, 8.455, 10.7], [10.395, 0.1, 7.995], [7.051, 6.997, 9.402], [1.39, 3.783, 8.985], [3.802, 5.15, 5.826], [2.359, 10.103, 11.362], [6.87, 9.373, 13.709], [8.996, 0.065, 7.133], [6.546, 4.888, 15.345], [4.159, 2.392, 12.168], [0.916, 9.347, 7.734], [1.96, 9.346, 15.503], [5.716, 2.746, 9.59], [6.544, 7.699, 11.691], [6.688, 1.162, 6.246], [1.965, 5.712, 10.689], [2.917, 7.122, 7.342], [0.149, 3.935, 11.135], [3.948, 8.497, 22.304], [4.943, 2.192, 19.143], [5.404, 8.109, 19.603], [7.431, 1.096, 25.967], [0.731, 4.42, 15.597], [8.35, 8.77, 16.821], [9.361, 6.872, 24.327], [5.82, 7.109, 17.098], [0.442, 8.965, 15.974], [10.625, 4.832, 23.585], [7.642, 4.02, 17.966], [3.605, 6.565, 16.9], [3.507, 8.135, 20.402], [8.11, 8.121, 19.657], [10.691, 1.106, 19.944], [8.562, 3.816, 19.938], [0.86, 3.235, 22.573], [5.959, 6.672, 24.836], [9.769, 8.22, 22.136], [6.26, 3.101, 22.994], [10.098, 2.854, 21.053], [4.272, 10.264, 24.795], [7.236, 10.974, 21.21], [11.067, 6.751, 22.973], [8.298, 8.45, 23.62], [7.234, 2.632, 21.125], [6.665, 10.684, 19.18], [5.119, 4.912, 17.845], [7.344, 5.674, 25.81], [10.207, 10.066, 18.807], [1.064, 8.373, 24.09], [6.191, 10.715, 24.776], [3.534, 1.238, 20.385], [7.084, 9.18, 22.072], [8.105, 3.539, 23.877], [7.012, 6.817, 23.128], [2.072, 5.212, 17.026], [4.676, 0.868, 22.003], [2.683, 3.335, 23.711], [4.67, 3.485, 21.659], [3.436, 1.407, 23.539], [6.757, 8.743, 24.947], [1.749, 4.798, 21.502], [6.762, 8.692, 18.227], [1.94, 1.661, 19.106], [7.077, 1.128, 23.159], [5.317, 4.959, 23.813], [2.944, 6.991, 18.738], [4.205, 7.404, 25.338], [3.576, 4.941, 22.763], [7.276, 1.727, 16.902], [10.127, 8.617, 20.092], [9.24, 10.13, 24.238], [10.584, 1.664, 23.682], [9.267, 3.71, 15.613], [9.596, 3.259, 25.916], [9.152, 10.747, 21.211], [2.532, 6.498, 23.304], [5.152, 2.15, 24.363], [1.474, 5.603, 19.616], [3.029, 4.259, 19.354], [8.874, 1.788, 24.797], [5.556, 10.012, 17.055], [10.884, 10.161, 23.032], [8.998, 4.915, 25.012], [6.942, 5.169, 20.255], [2.135, 1.752, 21.78], [4.47, 1.989, 16.682], [3.155, 8.531, 24.094], [2.15, 10.462, 23.843], [3.354, 1.331, 14.907], [4.993, 4.449, 19.897], [10.357, 6.373, 15.652], [2.682, 10.544, 16.292], [5.25, 0.828, 14.324], [9.832, 1.024, 16.168], [6.617, 7.184, 21.101], [6.58, 4.791, 12.715], [8.506, 5.986, 11.491], [5.791, 1.162, 17.67], [4.613, 9.209, 12.417], [0.974, 9.973, 21.075], [8.998, 3.678, 12.934], [4.428, 6.047, 21.042], [5.061, 5.247, 13.76], [7.778, 1.627, 14.058], [2.656, 3.013, 17.632], [4.048, 5.351, 15.235], [10.029, 5.152, 19.699], [1.329, 7.314, 20.79], [0.418, 3.232, 17.362], [5.553, 7.09, 13.976], [2.23, 2.868, 15.498], [9.826, 7.71, 16.743], [3.509, 9.95, 19.71], [8.311, 6.36, 17.13], [6.796, 5.393, 17.013], [10.607, 7.409, 18.325], [4.424, 3.491, 13.384], [9.246, 2.429, 16.899], [6.718, 0.686, 13.145]]}, "run_times": ["melt and quench of 2 cells with the learned potential PET-MAD, 64 runs (173 atoms): 2,756 to 6,761 s each on 4 vCPUs (AMD EPYC, Intel Xeon).", "r²SCAN relaxation, 127 runs (173 atoms): 136 to 1,190 s each on 16 vCPUs (AMD EPYC, Intel Xeon).", "HSE06 single point, 4 runs (173 atoms): 491 to 932 s each on 16 vCPUs (AMD EPYC, Intel Xeon)."]}